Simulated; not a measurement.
{"formula": "TaV2N", "space_group": "C2/m", "property": "Bader charges", "method": {"name": "r²SCAN, with Bader's analysis of the density", "program": "our DFT code", "known_error": "In our tests on over 100 crystals, our DFT code's and VASP's mean charges of an element differed by 0.01 e in the median, and by about 0.3 e at most, in perchlorates, where our DFT code's match a calculation with all the electrons."}, "notes": ["A Bader charge is not an oxidation state: in a salt it's usually smaller, and in an alloy it also counts how the atoms share the space.", "Our own script averages the atoms' charges, and gives any maximum of the density on a bond between two like atoms of a non-metal or metalloid to those atoms.", "Electrons between the atoms, as in an electride, count as an atom's unless the density has a maximum there.", "The values leave out spin–orbit coupling."], "structure": {"cell": {"a": 7.96, "b": 4.395, "c": 2.837, "beta": 96.35}, "sites": [["Ta", "2a", 0, 0, 0], ["V", "4i", 0.326, 0, 0.4325], ["N", "2b", 0, 0.5, 0]], "relaxed_in": "r²SCAN", "starting_structure": "a calculated one from the Alexandria database"}, "values": {"mean_charges_e": {"Ta": 0.47, "V": 0.66, "N": -1.79}, "mean_basin_volumes_Å3": {"Ta": 16.6, "V": 11.5, "N": 9.7}}, "ground_state": {"method": "r²SCAN", "program": "our DFT code", "energy_above_hull_meV_per_atom": 13, "magnetic_order": "none"}, "run_times": {"this_property": ["Our DFT code, r²SCAN single point with Bader charges (4 atoms, 4,320 k-points): 21 s on 16 vCPUs (AMD EPYC)."]}}